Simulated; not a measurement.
{"formula": "MoO2F", "space_group": "Cm", "property": "Bader charges", "method": {"name": "r²SCAN+U (U = 2.7 eV on Mo), with Bader's analysis of the density", "program": "our DFT code", "known_error": "In our tests on over 100 crystals, our DFT code's and VASP's mean charges of an element differed by 0.01 e in the median, and by about 0.3 e at most, in perchlorates, where our DFT code's match a calculation with all the electrons."}, "notes": ["Sites are numbered by element in the order of the structure's list, and are given only where an element's atoms differ by 0.05 e or more.", "A Bader charge is not an oxidation state: in a salt it's usually smaller, and in an alloy it also counts how the atoms share the space.", "Our own script averages the atoms' charges, and gives any maximum of the density on a bond between two like atoms of a non-metal or metalloid to those atoms.", "Electrons between the atoms, as in an electride, count as an atom's unless the density has a maximum there.", "The remaining notes are on the crystal's structure and ground state.", "r²SCAN+U can choose the wrong magnetic order, or give one to a crystal that really has none.", "With a U, an order of the d orbitals can distort a crystal far more than it really does."], "caution": "The crystal's structure or ground state is in some doubt; see the notes after the results.", "values": {"mean_charges_e": {"Mo": 2.75, "O": -1.01, "F": -0.74}, "charges_of_unlike_sites_e": {"Mo1": 2.65, "Mo2": 2.86}, "mean_basin_volumes_Å3": {"Mo": 9.6, "O": 15.3, "F": 14.7}}, "structure": {"cell": {"a": 7.854, "b": 7.507, "c": 5.557, "beta": 134.85}, "sites": [["Mo", "2a", 0, 0, 0], ["Mo", "2a", 0.4994, 0, 0.9425], ["O", "2a", 0.2462, 0, 0.4909], ["O", "2a", 0.7399, 0, 0.9691], ["O", "4b", 0.4997, 0.25, 0.9775], ["F", "2a", 0.2679, 0, 0.0083], ["F", "2a", 0.7511, 0, 0.4737]], "relaxed_in": "r²SCAN+U (U = 2.7 eV on Mo)", "starting_structure": "a calculated one from the Alexandria database"}, "ground_state": {"method": "r²SCAN+U", "program": "our DFT code", "energy_above_hull_meV_per_atom": 3, "magnetic_order": "antiferromagnetic"}, "notes_on_the_results": {"notes": ["The basins leave out 6% of the cell, where the density is under 0.001 electrons per bohr³.", "The remaining notes are on the crystal's structure and ground state.", "The crystal's relaxation began in space group Ima2 with 8 atoms in the primitive cell, and didn't keep that symmetry.", "Against the structure on which the magnetic orders were first compared, the lowest one's relaxation shifts atoms by up to 0.11 Å.", "The crystal comes out as a metal with its U, which suits insulators: a U favours moments, and an order of charges or orbitals that would open a gap can be missed."]}, "run_times": {"this_property": ["Our DFT code, r²SCAN+U single point with Bader charges (16 atoms, 500 k-points, spin-polarised): 67 s on 16 vCPUs (AMD EPYC)."]}}